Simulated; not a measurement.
{"formula": "Nb3S4", "space_group": "P6_3/m", "property": "orbital make-up of the electronic states", "method": {"name": "r²SCAN, with Löwdin's projections of the states", "program": "our DFT code", "known_error": "In our tests on 61 crystals, our DFT code and VASP agreed within 0.05 eV on a centre and 1 point on a share nine times in ten, but another choice of orbitals often changes a share by 10 to 60% of itself, and typically moves a centre by 0.1 eV, or by 0.3 for an early metal's d and 0.7 for a metal's p."}, "notes": ["Our DFT code projects the states on free atoms' orbitals, made orthogonal by Löwdin's method, and our own script averages over energy, so counts and shares are approximate.", "A shell's centre is the mean energy of the middle 80% of its filled states, over all its element's atoms, and its marks are the means around their 10% and 90% points. Its count includes its share of the bonds, so a formally empty shell has one too.", "Energies are from the Fermi level, and states are counted down to −17 eV. A shell may have gaps between its marks, so its centre is a mean and needn't be a level. Weight in a distant band can pull a mark far out, and the centre too.", "Densities of states are of both spins, and are converged to about 5%, except beside narrow peaks and in dips. Those at the Fermi level are averaged over about 0.1 eV, so beside a steep edge they take in its tail.", "The rest of the states lies in shells that aren't named, such as most elements' outer s, or in no orbital, as between the atoms. Most metals' empty p shells aren't projected on, so their neighbours' counts and shares take in part of that weight."], "structure": {"cell": {"a": 9.648, "c": 3.385}, "sites": [["Nb", "6h", 0.4852, 0.1117, 0.25], ["S", "2c", "1/3", "2/3", 0.25], ["S", "6h", 0.3461, 0.2882, 0.25]], "relaxed_in": "r²SCAN", "starting_structure": "a calculated one from the Materials Project"}, "values": {"filled_shells": {"Nb 4d": {"electrons_per_atom": 4.2, "centre_eV": -3.03, "lower_mark_eV": null, "upper_mark_eV": -0.4}, "S 3p": {"electrons_per_atom": 4.4, "centre_eV": -4.35, "lower_mark_eV": -6.4, "upper_mark_eV": -2.4}}, "states_at_the_fermi_level_per_eV_per_atom": 0.48, "mean_states_per_eV_per_atom_in_ranges_from_the_fermi_level": {"−1.5 to 0 eV": 0.54, "−0.3 to 0 eV": 0.63, "0 to 0.3 eV": 0.26, "0 to 1.5 eV": 0.32}, "shares_at_the_fermi_level_percent": {"Nb 4d": 76, "S 3p": 21, "the rest": 4}, "states_at_the_fermi_level_per_eV_per_atom_of_its_element": {"Nb 4d": 0.85, "S 3p": 0.17}}, "ground_state": {"method": "r²SCAN", "program": "our DFT code", "energy_above_hull_meV_per_atom": 0, "magnetic_order": "none"}, "notes_on_the_results": {"notes": ["Part of Nb 4d lies far down, among the s bands, which pull its lower mark down to −8.8 eV, so that isn't given as a value.", "Within 1.5 eV of the Fermi level the density of states, per eV and atom and averaged over about 0.1 eV, is highest (0.87) at +1.45 eV. Within 1.5 eV of the Fermi level it is lowest (0.12) at +0.85 eV."]}, "run_times": {"this_property": ["Our DFT code, r²SCAN single point with density of states (14 atoms, 275 k-points, 1,216-point k-mesh for the density of states): 17 s on 16 vCPUs (AMD EPYC)."]}}